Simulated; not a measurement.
{"series": "Pd on W's site in different crystals", "what_changes": "the host, in order of its band gap", "about": "These values are gathered from the members' own records, and the series may have further members that aren't given here. A pair of members is compared in the methods that have both. The methods disagree on it if two put it in opposite orders, each by more than any stated margin, and it's otherwise too close to tell if one is within that margin. Signs are counted likewise. A percentage is null where the mean size is within the margin. Agreement between methods doesn't show that they're right.", "quantities": [{"quantity": "the donor level, at which it stops being positive, in eV below the conduction-band bottom", "methods_and_checks": ["Each member is one guest atom in a supercell at one k-point, corrected for the cell's size, and usually by a larger cell in r²SCAN, which in narrow gaps has four. With VASP its structures were searched for in PBEsol and relaxed in r²SCAN, with rVV10 where that is named. The hybrids HSE06 and DD-RSH-CAM, in our DFT code, start mainly from those and from each other's, and r²SCAN's levels are set against HSE06's band edges, so the three aren't independent. Spin–orbit coupling is left out. Where an element has several sites, members may be on different ones. A value that isn't settled is left out, and the members' own records have further doubts. On 104 measured levels r²SCAN was 14% of the gap off on average, which passed our mark. It missed on 3d metals on a site and in Ge. On 105 measured levels HSE06 was 13% of the gap off on average, which passed our mark. It missed on 3d metals on a site, on interstitials and in Ge. On 98 measured levels DD-RSH-CAM was 16% of the gap off on average, which passed our mark. It missed on 3d metals on a site, on interstitials, in Ge, on single acceptors, on interstitial hydrogen and on 3d metals. The tests of the method as it's run here weren't blind: the calculation, and our rules for which values count, were refined after results on those cases had been seen, though nothing was fitted to them. In earlier blind tests against measurement, all three passed our mark on hydrogen and missed it on single donors, and r²SCAN passed it on 3d metals and missed it on single acceptors. A level in the gap is never negative, so the tally of signs says nothing here."], "members": [{"member": "WSe2 (P6_3/mmc)", "r²SCAN+rVV10": 1.2, "HSE06": 1.23, "DD-RSH-CAM": 1.21}, {"member": "WS2 (P6_3/mmc)", "r²SCAN+rVV10": 1.43, "HSE06": 1.53, "DD-RSH-CAM": 1.52}, {"member": "WO3 (P2_1/c)", "note": "It is (+1/−1) in r²SCAN and DD-RSH-CAM.", "r²SCAN": 1.92, "HSE06": 1.89, "DD-RSH-CAM": 2.01}], "agreement": {"margin": 0.05, "all methods": {"on_each_member's_sign": {"agree": 3, "disagree": 0}, "on_each_pair's_order": {"agree": 3, "disagree": 0}}, "DD-RSH-CAM against HSE06": {"on_each_member's_sign": {"agree": 3, "disagree": 0}, "on_each_pair's_order": {"agree": 3, "disagree": 0}, "mean_difference": 0.03, "mean_absolute_difference_as_percent_of_the_mean_size": 3.2, "mean_absolute_difference_in_changes_between_members_as_percent_of_their_mean_size": 21.2}, "r²SCAN+rVV10 against HSE06": {"on_each_member's_sign": {"agree": 2, "disagree": 0}, "on_each_pair's_order": {"agree": 1, "disagree": 0}, "mean_difference": -0.065, "mean_absolute_difference_as_percent_of_the_mean_size": 4.7, "mean_absolute_difference_in_changes_between_members_as_percent_of_their_mean_size": 23.3}}}, {"quantity": "the acceptor level, at which it turns negative, in eV above the valence-band top", "methods_and_checks": ["Each member is one guest atom in a supercell at one k-point, corrected for the cell's size, and usually by a larger cell in r²SCAN, which in narrow gaps has four. With VASP its structures were searched for in PBEsol and relaxed in r²SCAN, with rVV10 where that is named. The hybrids HSE06 and DD-RSH-CAM, in our DFT code, start mainly from those and from each other's, and r²SCAN's levels are set against HSE06's band edges, so the three aren't independent. Spin–orbit coupling is left out. Where an element has several sites, members may be on different ones. A value that isn't settled is left out, and the members' own records have further doubts. On 104 measured levels r²SCAN was 14% of the gap off on average, which passed our mark. It missed on 3d metals on a site and in Ge. On 105 measured levels HSE06 was 13% of the gap off on average, which passed our mark. It missed on 3d metals on a site, on interstitials and in Ge. On 98 measured levels DD-RSH-CAM was 16% of the gap off on average, which passed our mark. It missed on 3d metals on a site, on interstitials, in Ge, on single acceptors, on interstitial hydrogen and on 3d metals. The tests of the method as it's run here weren't blind: the calculation, and our rules for which values count, were refined after results on those cases had been seen, though nothing was fitted to them. In earlier blind tests against measurement, all three passed our mark on hydrogen and missed it on single donors, and r²SCAN passed it on 3d metals and missed it on single acceptors. A level in the gap is never negative, so the tally of signs says nothing here."], "members": [{"member": "WSe2 (P6_3/mmc)", "r²SCAN+rVV10": 0.75, "HSE06": 0.68, "DD-RSH-CAM": 0.69}, {"member": "WS2 (P6_3/mmc)", "r²SCAN+rVV10": 0.69, "HSE06": 0.57, "DD-RSH-CAM": 0.6}, {"member": "WO3 (P2_1/c)", "note": "It is (+1/−1) in r²SCAN and DD-RSH-CAM.", "r²SCAN": 1.19, "HSE06": 1.45, "DD-RSH-CAM": 1.85}], "agreement": {"margin": 0.05, "all methods": {"on_each_member's_sign": {"agree": 3, "disagree": 0}, "on_each_pair's_order": {"agree": 3, "disagree": 0}}, "DD-RSH-CAM against HSE06": {"on_each_member's_sign": {"agree": 3, "disagree": 0}, "on_each_pair's_order": {"agree": 3, "disagree": 0}, "mean_difference": 0.147, "mean_absolute_difference_as_percent_of_the_mean_size": 16.3, "mean_absolute_difference_in_changes_between_members_as_percent_of_their_mean_size": 44.3}, "r²SCAN+rVV10 against HSE06": {"on_each_member's_sign": {"agree": 2, "disagree": 0}, "on_each_pair's_order": {"agree": 1, "disagree": 0}, "mean_difference": 0.095, "mean_absolute_difference_as_percent_of_the_mean_size": 15.2, "mean_absolute_difference_in_changes_between_members_as_percent_of_their_mean_size": 45.5}}}, {"quantity": "formation energy from the elements at 0 K, with the Fermi level in mid-gap, in eV", "methods_and_checks": ["The guest comes from its element at 0 K, and any atom that it replaces returns to its own, so no compound limits their chemical potentials. The Fermi level is in the middle of HSE06's gap, and each method has its own lowest charge there. The elements have r²SCAN's structures and magnetic orders in each method, but for weak moments and moves worth under 0.05 eV, and any change that r²SCAN found in a larger supercell is added in each. Unless it's noted otherwise, the r²SCAN and rev-vdW-DF2 values are VASP's, shifted by our DFT code's difference from it on single points in r²SCAN. The HSE06 value comes from the same code and supercells as its levels, with no dispersion forces. The rev-vdW-DF2 value comes from single points in VASP on r²SCAN's structures and spins, at each charge within 0.5 eV of the lowest in r²SCAN. HSE06's and rev-vdW-DF2's formation energies haven't been checked against measurements."], "members": [{"member": "WSe2 (P6_3/mmc)", "note": "The charge in mid-gap is −1 in r²SCAN+rVV10, −1 in HSE06, 0 in rev-vdW-DF2. HSE06's value rests on elemental Pd and W, and a hybrid is poorly suited to a metal with partly filled d bands.", "r²SCAN+rVV10": 3.66, "HSE06": 3.64, "rev-vdW-DF2": 3.49}, {"member": "WS2 (P6_3/mmc)", "note": "HSE06's value rests on elemental Pd and W, and a hybrid is poorly suited to a metal with partly filled d bands.", "r²SCAN+rVV10": 4.84, "HSE06": 4.83, "rev-vdW-DF2": 4.72}, {"member": "WO3 (P2_1/c)", "note": "HSE06's value rests on elemental Pd and W, and a hybrid is poorly suited to a metal with partly filled d bands. The shift of VASP's values is 0.33 eV upwards.", "r²SCAN": 10.57, "HSE06": 10.46, "rev-vdW-DF2": 10.16}], "agreement": {"margin": 0.1, "all methods": {"on_each_member's_sign": {"agree": 3, "disagree": 0}, "on_each_pair's_order": {"agree": 3, "disagree": 0}}, "rev-vdW-DF2 against HSE06": {"on_each_member's_sign": {"agree": 3, "disagree": 0}, "on_each_pair's_order": {"agree": 3, "disagree": 0}, "mean_difference": -0.187, "mean_absolute_difference_as_percent_of_the_mean_size": 3.0, "mean_absolute_difference_in_changes_between_members_as_percent_of_their_mean_size": 2.8}, "r²SCAN+rVV10 against HSE06": {"on_each_member's_sign": {"agree": 2, "disagree": 0}, "on_each_pair's_order": {"agree": 1, "disagree": 0}, "mean_difference": 0.015, "mean_absolute_difference_as_percent_of_the_mean_size": 0.4, "mean_absolute_difference_in_changes_between_members_as_percent_of_their_mean_size": 0.8}}}]}